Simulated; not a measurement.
{"series": "surface segregation, as the face changes (dopant: S; its sublattice: anion sites; crystal: InP; cover: none)", "what_changes": "the face", "about": "These values are gathered from the members' own records, and the series may have further members that aren't given here. A pair of members is compared in the methods that have both. The methods disagree on it if two put it in opposite orders, each by more than any stated margin, and it's otherwise too close to tell if one is within that margin. Signs are counted likewise. A percentage is null where the mean size is within the margin. Agreement between methods doesn't show that they're right.", "quantities": [{"quantity": "the segregation energy from a deep layer to the lowest site in the outermost layer of the atoms that it replaces, with any cover left in place, in eV", "methods_and_checks": ["Plane-wave PAW DFT on slabs in the DFT code, with no zero-point terms. The structures were relaxed with r²SCAN+rVV10, and any other method is a single point on those. This sort of step missed our check against measurements. Against 6 measured segregation enthalpies on Si(001) and Ge(001), r²SCAN+rVV10 was off by 0.29 eV on average (53% of their mean size), and too low in 4. On the same structures the error was 0.30 eV (53%) in HSE06-D3(BJ), 0.26 eV (47%) in rev-vdW-DF2, 0.28 eV (51%) in RPBE. Of 9 differences over 0.3 eV between those cases, r²SCAN+rVV10 had the right sign in 8, and was off by 0.39 eV (72%) on average. The references are all one laboratory's, from growth that may not have reached equilibrium, and no compound was checked. RPBE has no dispersion term, so can put a state that dispersion binds, as it does a large adsorbed molecule, far too high. The methods' agreement is therefore also counted without it. "], "members": [{"member": "(001)-2×4 with mixed dimers", "note": "Its own record lists a doubt. Its deep reference's carrier lies at the surface, so the value depends on that depth.", "r²SCAN+rVV10": -0.68, "HSE06-D3(BJ)": -0.77, "rev-vdW-DF2": -0.52, "RPBE": -0.45}, {"member": "(110)", "note": "Its own record lists a doubt. On a finer k-mesh, r²SCAN+rVV10 gives -0.82 eV. The program warned of one of its states in HSE06-D3(BJ).", "r²SCAN+rVV10": -1.0, "HSE06-D3(BJ)": -1.11, "rev-vdW-DF2": -0.74, "RPBE": -0.78}], "agreement": {"margin": 0.03, "all methods but RPBE": {"on_each_member's_sign": {"agree": 2, "disagree": 0}, "on_each_pair's_order": {"agree": 1, "disagree": 0}}, "all methods": {"on_each_member's_sign": {"agree": 2, "disagree": 0}, "on_each_pair's_order": {"agree": 1, "disagree": 0}}, "HSE06-D3(BJ) against r²SCAN+rVV10": {"on_each_member's_sign": {"agree": 2, "disagree": 0}, "on_each_pair's_order": {"agree": 1, "disagree": 0}, "mean_difference": -0.1, "mean_absolute_difference_as_percent_of_the_mean_size": 11.9, "mean_absolute_difference_in_changes_between_members_as_percent_of_their_mean_size": 6.3}, "rev-vdW-DF2 against r²SCAN+rVV10": {"on_each_member's_sign": {"agree": 2, "disagree": 0}, "on_each_pair's_order": {"agree": 1, "disagree": 0}, "mean_difference": 0.21, "mean_absolute_difference_as_percent_of_the_mean_size": 25.0, "mean_absolute_difference_in_changes_between_members_as_percent_of_their_mean_size": 31.2}, "RPBE against r²SCAN+rVV10": {"on_each_member's_sign": {"agree": 2, "disagree": 0}, "on_each_pair's_order": {"agree": 1, "disagree": 0}, "mean_difference": 0.225, "mean_absolute_difference_as_percent_of_the_mean_size": 26.8, "mean_absolute_difference_in_changes_between_members_as_percent_of_their_mean_size": 3.1}}}, {"quantity": "the segregation energy from a deep layer to the lowest site in the second outermost layer of the atoms that it replaces, with any cover left in place, in eV", "methods_and_checks": ["Plane-wave PAW DFT on slabs in the DFT code, with no zero-point terms. The structures were relaxed with r²SCAN+rVV10, and any other method is a single point on those. This sort of step missed our check against measurements. Against 6 measured segregation enthalpies on Si(001) and Ge(001), r²SCAN+rVV10 was off by 0.29 eV on average (53% of their mean size), and too low in 4. On the same structures the error was 0.30 eV (53%) in HSE06-D3(BJ), 0.26 eV (47%) in rev-vdW-DF2, 0.28 eV (51%) in RPBE. Of 9 differences over 0.3 eV between those cases, r²SCAN+rVV10 had the right sign in 8, and was off by 0.39 eV (72%) on average. The references are all one laboratory's, from growth that may not have reached equilibrium, and no compound was checked. RPBE has no dispersion term, so can put a state that dispersion binds, as it does a large adsorbed molecule, far too high. The methods' agreement is therefore also counted without it. "], "members": [{"member": "(001)-2×4 with mixed dimers", "note": "Its own record lists a doubt. Its deep reference's carrier lies at the surface, so the value depends on that depth.", "r²SCAN+rVV10": -0.58, "HSE06-D3(BJ)": -0.63, "rev-vdW-DF2": -0.49, "RPBE": -0.46}, {"member": "(110)", "note": "Its own record lists a doubt. On a finer k-mesh, r²SCAN+rVV10 gives -0.32 eV. The program warned of one of its states in HSE06-D3(BJ).", "r²SCAN+rVV10": -0.5, "HSE06-D3(BJ)": -0.54, "rev-vdW-DF2": -0.31, "RPBE": -0.39}], "agreement": {"margin": 0.03, "all methods but RPBE": {"on_each_member's_sign": {"agree": 2, "disagree": 0}, "on_each_pair's_order": {"agree": 1, "disagree": 0}}, "all methods": {"on_each_member's_sign": {"agree": 2, "disagree": 0}, "on_each_pair's_order": {"agree": 1, "disagree": 0}}, "HSE06-D3(BJ) against r²SCAN+rVV10": {"on_each_member's_sign": {"agree": 2, "disagree": 0}, "on_each_pair's_order": {"agree": 1, "disagree": 0}, "mean_difference": -0.045, "mean_absolute_difference_as_percent_of_the_mean_size": 8.3, "mean_absolute_difference_in_changes_between_members_as_percent_of_their_mean_size": 12.5}, "rev-vdW-DF2 against r²SCAN+rVV10": {"on_each_member's_sign": {"agree": 2, "disagree": 0}, "on_each_pair's_order": {"agree": 1, "disagree": 0}, "mean_difference": 0.14, "mean_absolute_difference_as_percent_of_the_mean_size": 25.9, "mean_absolute_difference_in_changes_between_members_as_percent_of_their_mean_size": 125.0}, "RPBE against r²SCAN+rVV10": {"on_each_member's_sign": {"agree": 2, "disagree": 0}, "on_each_pair's_order": {"agree": 1, "disagree": 0}, "mean_difference": 0.115, "mean_absolute_difference_as_percent_of_the_mean_size": 21.3, "mean_absolute_difference_in_changes_between_members_as_percent_of_their_mean_size": 12.5}}}]}